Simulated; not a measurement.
{"material": "amorphous SiO₂/largely crystalline HfO₂ with an oxide layer of 50% Nd and 50% Sc", "family": "dipole layers between amorphous silica and largely crystalline hafnia", "design": {"dopant": "Sc", "codopant": "Nd", "share": 50}, "added_cations_1e14_per_cm2": {"Nd": 3.63, "Sc": 3.63}, "method": "Learned potentials made this structure. NEP89 quenched the two films, and PET-MAD relaxed them, and then, with every mass set to 25 u, melted the middle of the stack at 5000 K, held it at 3200 K for 4.5 ps, cooled it to 1400 K in 9 ps and then to 100 K, and relaxed it. r²SCAN in our DFT code at 500 eV (PAW, Γ point, dipole correction) then relaxed it for up to 12 steps, towards 0.12 eV/Å. Atoms tagged 0 stayed where the potentials put them, and those tagged 2 moved as one body. The undoped stacks' and crystalline oxides' values were calculated beforehand in our DFT code, with the same PAW files. A threshold shift is the vacuum step of a blank, which is the same stack with a layer of HfO₂, less this stack's. The learned potential is poor for open 4f shells, so it melted La in place of Nd, and only the DFT relaxation tells the two apart. There Nd is trivalent, with its 4f electrons held in the core, so their levels are left out of the gap.", "check_against_measurements": "This method missed its check: for six elements, differences between mean shifts were 0.32 V off, where 0.25 was allowed and predicting no change gives 0.44. That supports a large change's direction, and not its size. The other quantities are unchecked. No measured shift was compared for Nd. Measured with Sc alone, in other stacks: −0.05 V for a whole film of its oxide, with fixed charge taken out (Adachi et al., ECS Transactions 11(4), 157, 2007).", "limits": "There is no silicon channel, gate metal or fixed charge, and the layer was put at the interface by hand. The potentials have no explicit long-range electrostatics. PET-MAD's energies favour large dipoles more than r²SCAN's do, so it probably exaggerates differences between layers. The slab's free faces can set its gap. The melt's height is fixed by an assumed volume for each oxide, which the added thickness mostly repeats.", "note": "This is one small glass. Its step scatters from glass to glass by 0.6 to 1.2 V, depending on the layer, so only the mean of many is a prediction. A state's shares are as our DFT code divides it among the atoms, and another division would give other shares.", "caution": "Some of these results are doubtful; see the notes after them.", "zero_of_the_shifts": "The blank only adds HfO₂ to HfO₂, which should shift nothing, yet its vacuum step lies 0.26 ± 0.05 V from that of the stack with no layer, for an unknown cause. So the zero of these shifts is unsure by about that much, and those from the blank were mostly more negative than the measured ones.", "threshold_shift_of_all_cells_V": {"mean": -0.433, "standard_error": 0.063, "cells": 128, "mean_from_the_stack_with_no_layer": -0.168}, "r2SCAN": {"vacuum_step_hafnia_less_silica_eV": -0.756, "slab_gap_eV": 4.211, "highest_filled_state_shares": {"Si": 0.02, "O": 0.95, "Hf": 0.02, "Nd": 0.01, "Sc": 0.0}, "lowest_empty_state_shares": {"Si": 0.0, "O": 0.43, "Hf": 0.36, "Nd": 0.07, "Sc": 0.14}, "threshold_shift_V": -0.845, "largest_force_left_eV_per_angstrom": 0.082, "dopants": {"Nd": {"effective_coordination_number": 5.0, "oxygen_bond_angstrom": 2.369, "share_of_its_oxygens_on_Si": 0.36, "share_of_its_oxygens_on_Hf": 0.64}, "Sc": {"effective_coordination_number": 4.06, "oxygen_bond_angstrom": 2.026, "share_of_its_oxygens_on_Si": 0.31, "share_of_its_oxygens_on_Hf": 0.75}}, "Si_O_Si_bridges": 43, "oxygens_on_one_Si": 10, "O_O_bonds": 0}, "structure_from_the_learned_potentials": {"cell_angstrom": [10.5, 10.5, 29.0], "elements": "Si Si Si Si O Si O O O O O O O O Si O Si O O O O Si Si O Si O Si Si O Si O Si O O Si O O Si Si O Si O O O Si O Si O O O O O O O O Si O O O Si O O O O O O Si O O O Si O O O O Hf Hf Hf O O Hf O Hf O Hf O O Hf O O Hf Hf O O Hf Hf O O Hf Hf O O O O Hf O O Hf O Hf O O Hf O O O O O O O Hf O O O O Hf Hf O O O O O Hf Hf O O O O O O O O Hf Hf Nd Nd O Sc Sc O Nd O O Sc O Nd O O Sc O O O O O", "tags": "10110101010010101001100110010000001010010001110011011111001011010101111012222222211112211112212111111122111221212121221211121121221112221212222211111111111111111111", "positions_angstrom": [[8.301, 9.484, 13.18], [0.029, 0.477, 6.371], [2.248, 1.311, 13.048], [1.254, 1.043, 10.068], [0.359, 4.674, 5.732], [8.969, 2.419, 11.147], [9.82, 3.483, 7.754], [7.692, 1.346, 11.328], [0.684, 6.24, 7.942], [7.017, 9.644, 12.161], [0.181, 1.954, 5.72], [3.672, 9.9, 8.024], [10.206, 7.436, 10.214], [10.15, 7.222, 5.743], [4.499, 3.814, 9.728], [7.643, 7.976, 5.821], [10.31, 6.096, 9.282], [6.54, 6.491, 7.619], [8.519, 3.264, 5.451], [5.698, 10.391, 9.953], [9.661, 6.606, 12.718], [5.299, 6.483, 8.631], [2.772, 0.63, 7.422], [1.608, 0.133, 14.111], [7.156, 10.427, 10.721], [7.267, 3.893, 7.674], [9.726, 9.904, 8.892], [1.972, 5.107, 10.901], [4.418, 3.445, 8.123], [9.18, 8.419, 6.248], [9.658, 9.838, 5.572], [4.358, 3.107, 6.552], [4.987, 6.878, 5.54], [2.139, 1.494, 8.65], [8.094, 6.647, 13.322], [1.559, 10.446, 6.58], [3.898, 7.511, 12.478], [0.732, 6.16, 6.312], [6.57, 6.749, 6.031], [5.245, 7.968, 9.277], [3.713, 6.039, 6.203], [9.44, 8.628, 7.867], [3.912, 6.239, 7.807], [5.275, 3.068, 10.903], [4.493, 9.411, 9.383], [2.644, 6.555, 10.374], [8.556, 4.02, 8.628], [9.779, 0.637, 7.816], [3.781, 1.404, 13.678], [9.544, 9.145, 12.173], [2.232, 6.563, 5.81], [10.399, 1.874, 10.523], [5.277, 5.369, 9.832], [1.399, 8.132, 12.089], [8.288, 3.283, 9.978], [10.318, 7.797, 11.779], [7.074, 5.351, 5.38], [8.817, 5.601, 8.951], [8.961, 3.194, 12.528], [9.993, 3.36, 6.143], [0.523, 4.954, 10.173], [2.171, 0.962, 11.421], [3.708, 4.437, 5.855], [0.613, 10.045, 9.722], [3.584, 1.677, 6.463], [1.776, 5.18, 12.456], [7.146, 3.866, 6.049], [2.968, 4.017, 10.232], [3.318, 9.156, 10.478], [8.351, 9.939, 9.757], [2.839, 7.855, 11.307], [5.812, 2.971, 5.819], [0.018, 8.552, 15.182], [0.78, 6.456, 23.567], [7.783, 6.455, 23.56], [4.283, 10.336, 22.089], [6.032, 2.501, 23.19], [7.782, 10.338, 22.091], [6.032, 3.972, 21.797], [9.535, 6.5, 21.604], [9.532, 2.501, 23.196], [4.056, 1.312, 17.379], [8.661, 7.773, 16.44], [9.71, 1.154, 18.618], [4.894, 8.27, 17.01], [6.034, 6.499, 21.604], [9.533, 3.972, 21.805], [2.792, 5.324, 16.425], [1.479, 0.584, 16.91], [4.298, 4.75, 19.961], [9.591, 9.538, 19.04], [7.783, 5.086, 22.086], [7.778, 3.649, 23.617], [0.78, 5.132, 20.003], [0.783, 5.088, 22.092], [5.977, 5.302, 15.5], [1.486, 5.876, 15.126], [0.314, 7.714, 19.19], [0.306, 2.459, 17.553], [2.554, 0.397, 18.809], [2.682, 6.065, 18.319], [9.638, 6.19, 16.971], [2.529, 1.252, 21.607], [2.531, 9.224, 21.806], [10.348, 0.089, 15.419], [0.97, 10.087, 19.864], [10.186, 2.16, 15.701], [0.78, 10.339, 22.092], [6.034, 1.249, 21.606], [5.926, 5.776, 19.32], [2.529, 6.503, 21.608], [1.82, 2.273, 19.203], [4.282, 5.087, 22.088], [5.363, 4.889, 13.514], [4.284, 6.453, 23.562], [3.808, 9.337, 15.573], [9.532, 9.223, 21.8], [4.283, 3.646, 23.615], [4.233, 0.03, 19.946], [6.033, 9.221, 21.8], [6.027, 0.212, 19.094], [7.834, 10.301, 19.939], [7.828, 5.22, 19.914], [0.782, 1.206, 23.567], [4.231, 6.66, 15.796], [9.585, 6.041, 18.951], [2.532, 2.5, 23.192], [6.102, 9.787, 17.413], [7.781, 8.897, 23.617], [0.779, 8.898, 23.618], [3.029, 8.93, 18.156], [9.632, 3.873, 18.38], [2.379, 4.211, 19.358], [2.531, 7.751, 23.194], [4.283, 8.896, 23.616], [0.783, 3.649, 23.62], [9.308, 9.678, 17.038], [7.783, 1.206, 23.566], [1.799, 3.864, 17.378], [4.282, 1.204, 23.561], [2.532, 3.973, 21.803], [9.532, 1.252, 21.61], [6.033, 7.749, 23.19], [9.531, 7.75, 23.19], [5.976, 2.629, 13.128], [2.176, 7.981, 14.481], [6.483, 3.196, 15.351], [5.228, 6.044, 11.991], [3.203, 0.658, 15.651], [6.667, 7.222, 16.292], [8.418, 2.598, 19.786], [7.057, 6.626, 12.11], [7.998, 8.135, 14.078], [5.465, 2.826, 17.021], [5.184, 7.473, 18.854], [0.07, 4.224, 13.939], [6.05, 4.804, 17.584], [4.185, 4.022, 15.958], [2.245, 7.676, 19.48], [6.472, 2.053, 18.63], [8.702, 0.166, 14.17], [8.408, 7.781, 18.541], [7.922, 5.582, 14.503], [1.412, 2.609, 13.354]]}, "structure_after_r2SCAN": {"cell_angstrom": [10.5, 10.5, 29.0], "elements": "Si Si Si Si O Si O O O O O O O O Si O Si O O O O Si Si O Si O Si Si O Si O Si O O Si O O Si Si O Si O O O Si O Si O O O O O O O O Si O O O Si O O O O O O Si O O O Si O O O O Hf Hf Hf O O Hf O Hf O Hf O O Hf O O Hf Hf O O Hf Hf O O Hf Hf O O O O Hf O O Hf O Hf O O Hf O O O O O O O Hf O O O O Hf Hf O O O O O Hf Hf O O O O O O O O Hf Hf Nd Nd O Sc Sc O Nd O O Sc O Nd O O Sc O O O O O", "tags": "10110101010010101001100110010000001010010001110011011111001011010101111012222222211112211112212111111122111221212121221211121121221112221212222211111111111111111111", "positions_angstrom": [[8.387, 9.346, 13.123], [0.029, 0.477, 6.371], [2.436, 1.227, 12.93], [1.274, 1.007, 10.032], [0.359, 4.674, 5.732], [9.025, 2.395, 11.124], [9.82, 3.483, 7.754], [7.721, 1.333, 11.353], [0.684, 6.24, 7.942], [7.077, 9.593, 12.15], [0.181, 1.954, 5.72], [3.672, 9.9, 8.024], [10.3, 7.421, 10.164], [10.15, 7.222, 5.743], [4.522, 3.786, 9.711], [7.643, 7.976, 5.821], [10.328, 6.062, 9.28], [6.54, 6.491, 7.619], [8.519, 3.264, 5.451], [5.729, 10.386, 9.959], [9.84, 6.501, 12.593], [5.299, 6.483, 8.631], [2.772, 0.63, 7.422], [1.814, 0.009, 13.906], [7.183, 10.411, 10.732], [7.267, 3.893, 7.674], [9.726, 9.904, 8.892], [1.997, 5.1, 10.856], [4.418, 3.445, 8.123], [9.18, 8.419, 6.248], [9.658, 9.838, 5.572], [4.358, 3.107, 6.552], [4.987, 6.878, 5.54], [2.139, 1.494, 8.65], [8.285, 6.49, 13.146], [1.559, 10.446, 6.58], [4.008, 7.354, 12.326], [0.732, 6.16, 6.312], [6.57, 6.749, 6.031], [5.268, 7.97, 9.259], [3.713, 6.039, 6.203], [9.44, 8.628, 7.867], [3.912, 6.239, 7.807], [5.346, 3.0, 10.799], [4.524, 9.417, 9.37], [2.625, 6.534, 10.247], [8.556, 4.02, 8.628], [9.779, 0.637, 7.816], [4.016, 1.182, 13.462], [9.605, 9.066, 12.076], [2.232, 6.563, 5.81], [10.415, 1.813, 10.476], [5.302, 5.344, 9.8], [1.523, 8.1, 12.039], [8.31, 3.25, 9.966], [10.451, 7.754, 11.73], [7.074, 5.351, 5.38], [8.817, 5.601, 8.951], [9.144, 3.165, 12.484], [9.993, 3.36, 6.143], [0.549, 4.891, 10.132], [2.256, 0.936, 11.314], [3.708, 4.437, 5.855], [0.637, 10.012, 9.682], [3.584, 1.677, 6.463], [1.814, 5.242, 12.41], [7.146, 3.866, 6.049], [3.015, 3.996, 10.255], [3.368, 9.138, 10.464], [8.361, 9.946, 9.749], [2.92, 7.786, 11.21], [5.812, 2.971, 5.819], [0.294, 8.272, 14.816], [1.163, 5.965, 23.209], [8.167, 5.964, 23.202], [4.666, 9.846, 21.732], [6.415, 2.01, 22.832], [8.166, 9.848, 21.733], [6.416, 3.481, 21.44], [9.918, 6.009, 21.247], [9.915, 2.01, 22.839], [4.397, 0.922, 17.108], [8.903, 7.37, 16.216], [10.1, 0.718, 18.33], [5.136, 7.92, 16.743], [6.417, 6.008, 21.246], [9.916, 3.481, 21.448], [3.154, 4.905, 16.154], [1.799, 0.196, 16.663], [4.709, 4.332, 19.629], [9.968, 9.087, 18.766], [8.166, 4.595, 21.729], [8.162, 3.158, 23.26], [1.152, 4.674, 19.666], [1.166, 4.597, 21.735], [6.304, 4.978, 15.297], [1.735, 5.556, 15.043], [0.675, 7.255, 18.841], [0.682, 2.067, 17.294], [2.929, 0.015, 18.539], [3.063, 5.643, 18.035], [9.886, 5.757, 16.647], [2.912, 0.761, 21.25], [2.915, 8.734, 21.448], [10.613, -0.236, 15.205], [1.359, 9.617, 19.551], [10.516, 1.853, 15.462], [1.164, 9.848, 21.735], [6.418, 0.758, 21.249], [6.296, 5.439, 19.022], [2.912, 6.012, 21.251], [2.194, 1.865, 18.932], [4.666, 4.596, 21.731], [5.605, 4.69, 13.333], [4.667, 5.962, 23.205], [4.038, 8.964, 15.271], [9.915, 8.732, 21.443], [4.666, 3.155, 23.258], [4.619, -0.431, 19.611], [6.416, 8.73, 21.442], [6.404, -0.192, 18.76], [8.196, 9.867, 19.598], [8.186, 4.738, 19.582], [1.165, 0.715, 23.21], [4.524, 6.3, 15.535], [9.939, 5.569, 18.64], [2.916, 2.01, 22.835], [6.42, 9.396, 17.075], [8.164, 8.406, 23.26], [1.162, 8.408, 23.26], [3.34, 8.531, 17.831], [9.987, 3.453, 18.1], [2.784, 3.797, 19.057], [2.914, 7.26, 22.836], [4.666, 8.405, 23.259], [1.166, 3.158, 23.262], [9.65, 9.227, 16.8], [8.166, 0.715, 23.209], [2.19, 3.43, 17.094], [4.665, 0.713, 23.204], [2.916, 3.482, 21.446], [9.915, 0.761, 21.253], [6.416, 7.258, 22.832], [9.915, 7.259, 22.833], [5.99, 2.435, 12.976], [2.412, 7.565, 14.279], [6.873, 2.91, 15.08], [5.41, 5.922, 11.9], [3.473, 0.296, 15.394], [6.933, 6.836, 16.132], [8.8, 2.124, 19.478], [7.237, 6.51, 11.947], [8.115, 7.948, 13.952], [5.856, 2.443, 16.725], [5.469, 7.111, 18.589], [0.24, 4.059, 13.907], [6.356, 4.403, 17.319], [4.541, 3.6, 15.641], [2.602, 7.276, 19.177], [6.883, 1.645, 18.311], [8.854, -0.041, 14.149], [8.728, 7.323, 18.308], [8.198, 5.397, 14.308], [1.769, 2.603, 13.302]]}, "notes_on_the_results": {"known_limit": "Where our DFT code holds a lanthanide's 4f shell in the core, it uses pslibrary's PAW files with an added f projector. That projector was set by agreement with VASP, so a repeat in VASP isn't wholly independent. "}, "run_times": ["melt and quench of 2 cells with the learned potential PET-MAD, 64 runs (164 atoms): 2,202 to 6,378 s each on 4 vCPUs (AMD EPYC, Intel Xeon).", "r²SCAN relaxation in our DFT code, 128 runs (164 atoms): 132 to 704 s each on 16 vCPUs (AMD EPYC, Intel Xeon).", "HSE06 single point in our DFT code, 4 runs (164 atoms): 435 to 778 s each on 16 vCPUs (AMD EPYC)."]}